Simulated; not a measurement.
{"formula": "LiIn2AsSe2", "space_group": "I-4m2", "property": "spin–orbit splittings at the band edges", "method": {"name": "r²SCAN with spin–orbit coupling", "program": "dft", "known_error": "In our tests on 11 semiconductors with no atom heavier than tellurium, r²SCAN's split-off energies were typically 5% under the measured ones (in Carrier and Wei, arXiv:cond-mat/0403409), while its gaps are usually too narrow, and its spin splittings have had only one test against measurement (Sakano et al., arXiv:1205.3005)."}, "notes": ["The bands, and so the gap, were made self-consistent with spin–orbit coupling, with no atom moved."], "caution": "The crystal's structure or ground state is in some doubt; see the notes after the results.", "values": {"r²SCAN_gap_without_the_coupling_eV": 1.09, "r²SCAN_gap_with_the_coupling_eV": 0.99, "valence_top_at": "Γ", "conduction_bottom_at": "Γ", "valence_split_off_energy_eV": 0.34, "valence_spin_splitting_meV": 0, "valence_spin_splitting_coefficient_α_eV_Å": 0.15, "conduction_spin_splitting_meV": 0, "conduction_spin_splitting_coefficient_α_eV_Å": 0.07}, "structure": {"cell": {"a": 4.221, "c": 17.874}, "sites": [["Li", "2a", 0, 0, 0], ["In", "4e", 0, 0, 0.3361], ["As", "2c", 0, 0.5, 0.25], ["Se", "4f", 0, 0.5, 0.5775]], "relaxed_in": "r²SCAN+rVV10", "starting_structure": "a calculated one, made by putting other elements into a structure from the Materials Project or the Crystallography Open Database and relaxing it with the learned potential PET-OMat"}, "ground_state": {"method": "r²SCAN+rVV10", "program": "dft", "energy_above_hull_meV_per_atom": 8, "magnetic_order": "none"}, "notes_on_the_results": {"notes": ["Without the coupling, the valence edge at Γ has three levels within 218 meV. With it, the second pair of levels there lies 93 meV lower than the first, and the third 441 meV lower. That fits one threefold level which the crystal field has split, with a split-off energy of 341 meV, though the levels' orbitals weren't examined.", "Without the coupling, the conduction edge isn't a threefold level that lies clear of the other bands, so it gets no split-off energy.", "Spins at the valence edge: the band's two branches lie within 1 meV of each other. Near Γ they part by 2αk, with a linear coefficient α of 0.15 eV Å across [0 0 1] and next to nothing along it. The two branches carry next to no spin.", "Spins at the conduction edge: the band's two branches lie within 1 meV of each other. Near Γ they part by 2αk, with a linear coefficient α of 0.07 eV Å across [0 0 1] and next to nothing along it. The spins turn the opposite way to k as k goes round the point, in Dresselhaus's pattern. Their component along any one axis makes up at most 50% of their squared length, with each direction of k weighted by its splitting squared. Rashba's pattern makes up 0% of the spins' squared length, with the same weights.", "The remaining notes are on the crystal's structure and ground state.", "At its size, the gap in r²SCAN+rVV10 is typically 20 to 40% too narrow, by our tests, and can be under half the real one."]}, "run_times": {"this_property": ["r²SCAN single point, 2 runs (6 atoms): 9 s (64 k-points) and 14 s (243 k-points) on 4 vCPUs (Intel Xeon).", "r²SCAN single point with band energies, 2 runs (6 atoms, 64 k-points): 8 s (bands at 3 k-points) and 16 s (bands at 54 k-points) on 4 vCPUs (Intel Xeon).", "r²SCAN+SOC single point with band energies (6 atoms, 64 k-points, with a search for the band edges over many further k-points): 19 s on 16 vCPUs (Intel Xeon).", "Together these used 8.2 vCPU-minutes."]}}